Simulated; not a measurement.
{"film": "amorphous In–Zn oxide (In:Zn = 1:3)", "defect": "two H in an oxygen vacancy", "method": "Plane-wave PAW DFT in VASP 6.6.1, with the potentials In_d, Ga_d_GW, Zn, O and H, at 450 eV, in a periodic amorphous cell of about 72 metal atoms, made self-consistent at the one k-point (¼, ¼, ¼). Each run begins with a rough one in PBEsol, which in a charged cell gives a BRMIX warning, as it starts from neutral atoms. Every run is a single point at a structure that r²SCAN relaxed in our DFT code, in a cell that a learned potential had quenched. A defect's structure is a minimum from a search about one site. It needn't be the lowest there, nor its charge the stable one. The cell has one defect for about 100 O, and a uniform background cancels any charge. Its O are matched to the perfect film's by the least movement, which also names any vacant site, and a distance from the defect is from the nearest of that site and its H. r²SCAN and LAK are meta-GGAs, and HSE06 is a screened hybrid. A shift is a core electron's binding energy, as XPS sees it, less its element's mean in the perfect cell. An initial-state shift has no hole, and is that of the depth of r²SCAN's 1s level, for the metals too. A shift with the hole comes from the cost in total energy of taking an electron from one atom's O 1s, In 3d, Ga 2p or Zn 2p shell and out of the cell, while the valence electrons relax, without spin, and the atoms and the other core electrons are held. That cost less the 1s level's depth is set against its mean over eight O, or two atoms of that metal, drawn at random from the perfect cell, and the difference is added to the initial-state shift. A defect's cell is aligned with the perfect one on the levels of the half of the atoms that lie furthest from the defect. The atoms described are any hydroxyl's O, the nearest metal to any H on metal and, where electrons are trapped, the nearby metal or pair of metals whose spheres gain most s electrons in r²SCAN. Beside an H, those must also match the metals that hold the electrons in our DFT code. If that leaves no O or no metal, the most changed one is added, which is that within 4 Å whose 1s level the defect moves most, up or down. In, Ga and Zn count as bonded to O within 2.65, 2.35 and 2.5 Å, and to H within 2.45, 2.2 and 2.25, and H to O within 1.3.", "film's_making": "The film is modelled by 7 cubic, periodic and stoichiometric cells of 153 atoms, with no surface and no hydrogen of their own. A learned potential cooled each from a melt, at 30 K/ps from 1,900 to 700 K, at no pressure. Most compositions were cooled more slowly, but those like this one then tend to crystallise. 3 more of this film's cells were dropped for beginning to crystallise. r²SCAN relaxed the cells to zero pressure, though a cube keeps a shear stress of about 1 GPa, and aged them: it put a vacancy (neutral, and +2) or a proton at each O, or a hydride beside each metal atom, relaxed, undid that and relaxed again, and kept any form that was over 0.04 eV lower with no O–O or metal–metal bond. A wider search can still find lower ones. A sputtered or ALD film isn't made so, and its structure may differ.", "known_errors": "An initial-state shift can have the wrong sign beside a defect: in our first 450 or so defects, r²SCAN's hole added 0.4 to 1.0 eV at a hydroxyl, and took 0.3 to 1.0 eV from a metal with trapped electrons, 0.2 ± 0.1 from a hydride's metal and 0.1 ± 0.2 from an O beside a vacancy. Beside a charged defect that was alone, with no free carriers, the shifts would be roughly 0.2 eV higher for each positive charge and lower for each negative one, which can be 100% of them, and that isn't added. The few drawn atoms leave the zero of the shifts with a hole unsure by about 0.04 eV, or 8% of a shift of 0.5 eV. In five defects' cells, a cutoff of 600 eV or four k-points moved r²SCAN's shifts by at most 0.01 eV, or 2% of their mean size. Between gases, such shifts were within about 5% of those of PySCF with all electrons, though each metal had only two or three gases. No larger cell was tried, and no second code has repeated a film.", "lab_check": "Against hydroxyls' measured O 1s shifts in eight crystalline hydroxides and oxyhydroxides, r²SCAN's were 14% (0.16 eV) off on average, mostly too small, which passes our bar of 25%. LAK's and HSE06's were 12% off. In amorphous InGaZnO₄, ZnGa₂O₄ and ZnAl₂O₄, seven separations of O 1s from a metal's line, less the same in that metal's own oxide, were 92% (0.23 eV) off in r²SCAN, which misses that bar, though the sources themselves scatter by 0.1 to 0.3 eV. The shifts of metal–metal bonds in GaSe and InSe had the right sign and were 33% too small, but are too few for a test. No shift at a vacancy or a hydride was checked.", "series": "XPS shifts: pairs of H in oxygen vacancies in amorphous In–Zn oxide (In:Zn = 1:3)", "cell": {"name": "cell 6, site 104", "atoms_with_no_defect": "In18 Zn54 O81", "side_Å": 12.46, "film's_density_g/cm³": 6.03}, "charge": "0", "hydrogen_is": "two H on metals", "metals_about_the_vacant_site_in_the_perfect_film": "Zn4", "atoms_within_4_Å_of_the_defect_or_described_below,_by_their_numbers_in_this_cell,_xyz_in_Å": "the vacant site: 0.09 0.54 -0.10; H 152: 0.00 0.00 0.00; H 153: -0.36 1.29 -2.29; Zn 44: -1.18 0.48 -1.18; Zn 62: -0.70 -0.48 1.44; Zn 18: 0.86 0.77 -3.64; Zn 33: 1.66 -1.01 -1.21; O 100: -0.16 2.37 -4.39; Zn 55: 0.08 3.86 -2.88; O 102: 2.21 0.54 -2.04; Zn 56: -2.06 2.43 -4.09; O 84: -1.28 -2.38 1.01; O 101: -2.60 1.56 -0.42; O 105: 0.81 -0.57 2.74; O 139: -1.86 -1.26 -1.86; O 106: 2.39 2.38 0.52; O 128: 2.77 -1.24 0.47; O 143: 0.13 -0.93 -4.36; Zn 49: 0.59 3.56 0.63; Zn 38: -0.95 -2.83 -0.99; Zn 48: 1.66 -2.02 1.78; O 80: -2.08 0.62 2.30; O 119: 0.95 -2.68 -1.45; O 125: -0.43 4.20 -0.88; O 116: 0.14 2.75 2.33; O 98: 1.99 3.52 -2.78; O 91: -3.13 3.14 -2.64; Zn 71: 2.67 2.39 -1.38; In 16: -1.90 -1.15 -4.03; O 118: -2.85 0.68 -4.67; Zn 63: 3.48 0.50 0.97; In 10: 1.64 1.49 3.04; In 2: -2.48 3.78 -0.69; O 94: 2.58 1.36 -4.53; Zn 41: -3.56 0.57 0.95; Zn 66: -4.17 1.85 -1.64", "about_this_form": ["The perfect film here is a lower form of the cell, to which the search for this defect led, though the drawn atoms are the first form's.", "The film doesn't go back once this defect is undone, so its changes include a lasting rearrangement."], "atoms": [{"line": "O 1s of atom 100", "is": "the most changed O within 4 Å", "neighbours_(and_how_many_O_each_metal_has)": "Zn at 1.92 Å (4 O), Zn at 1.98 Å (4 O), Zn at 2.04 Å (4 O), Zn at 2.14 Å (4 O)", "from_the_defect_Å": 2.38, "in_the_perfect_film": "Zn at 1.95 Å (4 O), Zn at 2.01 Å (4 O), Zn at 2.03 Å (4 O), Zn at 2.03 Å (4 O)", "moved_from_there_Å": 1.52, "initial-state_shift_in_r²SCAN_eV": -0.22, "of_which_the_change_from_the_perfect_film_eV": -0.51, "shift_with_the_hole_eV": {"r²SCAN": -0.3, "LAK": -0.35, "HSE06": -0.35}}, {"line": "Zn 2p of atom 62", "is": "the nearest metal to an H on metal", "neighbours": "O at 1.96, 1.99 and 2.04 Å; H at 1.67 Å; nearest metal Zn at 2.83 Å", "from_the_defect_Å": 1.67, "in_the_perfect_film": "O at 1.95, 1.97, 2.00 and 2.05 Å; nearest metal Zn at 2.81 Å", "moved_from_there_Å": 0.11, "initial-state_shift_in_r²SCAN_eV": 0.82, "of_which_the_change_from_the_perfect_film_eV": 0.72, "shift_with_the_hole_eV": {"r²SCAN": 0.46, "LAK": 0.47, "HSE06": 0.49}}, {"line": "Zn 2p of atom 44", "is": "the nearest metal to an H on metal", "neighbours": "O at 1.94 and 1.99 Å; H at 1.59 and 1.74 Å; nearest metal Zn at 2.83 Å", "from_the_defect_Å": 1.59, "in_the_perfect_film": "O at 1.95, 1.96, 1.97 and 2.03 Å; nearest metal Zn at 2.99 Å", "moved_from_there_Å": 0.42, "initial-state_shift_in_r²SCAN_eV": 0.8, "of_which_the_change_from_the_perfect_film_eV": 1.01, "shift_with_the_hole_eV": {"r²SCAN": 0.16, "LAK": 0.11, "HSE06": 0.16}}], "other_atoms_within_4_Å": {"columns": "the atom (and its neighbours), its distance from the defect in Å, its initial-state shift in r²SCAN, and the change in that from the perfect film, in eV", "rows": ["Zn 18 (4 O and 1 H, was 4 O) 1.89 -0.31 -0.16", "Zn 33 (3 O, was 4 O) 2.29 0.50 0.68", "Zn 55 (4 O) 2.68 0.00 0.01", "O 102 (Zn4) 2.69 -0.11 0.08", "Zn 56 (4 O) 2.73 -0.21 -0.15", "O 84 (Zn4) 2.89 0.35 0.00", "O 101 (InZn3) 2.89 -0.19 0.09", "O 105 (InZn3) 2.91 0.44 0.22", "O 139 (InZn3) 2.91 0.03 0.03", "O 106 (InZn3) 3.01 0.28 -0.13", "O 128 (Zn4) 3.07 0.64 0.46", "O 143 (InZn2) 3.08 -0.36 -0.11", "Zn 49 (4 O) 3.14 0.58 0.27", "Zn 38 (4 O) 3.15 -0.33 0.15", "Zn 48 (3 O, was 4 O) 3.16 1.02 0.53", "O 80 (InZn3) 3.16 0.34 0.06", "O 119 (Zn3, was Zn4) 3.19 -0.36 -0.20", "O 125 (InZn3) 3.24 0.46 -0.02", "O 116 (In3Zn) 3.28 0.20 0.05", "O 98 (In2Zn2) 3.28 -0.14 -0.16", "O 91 (InZn3) 3.34 -0.27 0.15", "Zn 71 (4 O) 3.35 -0.03 -0.09", "In 16 (5 O) 3.37 -0.07 0.02", "O 118 (In2Zn2) 3.50 0.37 -0.02", "Zn 63 (4 O) 3.56 0.62 0.13", "In 10 (5 O) 3.63 0.17 -0.13", "In 2 (5 O) 3.64 -0.01 -0.01", "O 94 (InZn3) 3.70 -0.20 -0.18", "Zn 41 (4 O) 3.73 -0.21 0.04", "Zn 66 (4 O) 3.90 0.34 0.01"]}, "initial-state_shifts_in_r²SCAN_of_the_cell's_80_O": {"mean_change_from_the_perfect_film_of_the_17_within_4_Å_eV": -0.01, "greatest_eV": {"here": 0.65, "at_the_same_sites_in_the_perfect_film": 0.58}, "number_over_+0.8_eV": {"here": 0, "at_the_same_sites_in_the_perfect_film": 0}}, "mean_seconds_for_one_hole_on_16_vCPUs,_with_the_last_two_starting_from_r²SCAN's_orbitals": {"the start in PBEsol": 182, "r²SCAN": 291, "LAK": 457, "HSE06": 1810}, "run_times": ["r²SCAN ground state, with core levels and field gradients, in VASP, 2 runs (153 to 154 atoms): 417 to 655 s each on 16 vCPUs (AMD EPYC, Intel Xeon).", "single points with a core hole in r²SCAN, then LAK, then HSE06, in VASP, 3 runs (154 atoms): 2,601 to 2,815 s each on 16 vCPUs (AMD EPYC, Intel Xeon).", "LAK ground state, with core levels and field gradients, in VASP (154 atoms): 724 s on 16 vCPUs (Intel Xeon).", "HSE06 ground state, with core levels and field gradients, in VASP (154 atoms): 2,410 s on 16 vCPUs (AMD EPYC)."]}